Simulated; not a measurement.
{"material": "amorphous ScTaO₄ on Si", "family": "amorphous insulators on silicon, germanium and other cubic channels", "design": {"channel": "Si", "host": "Sc", "guest": "Ta", "share": 0.5, "nitrogen": 0}, "what": "one cell of amorphous ScTaO₄", "formula": "Sc17Ta17O68", "method": "Quenched from the melt with the learned potential PET-MAD, which also gave the vibrations, and relaxed with its cell in r²SCAN (our DFT code). The gap with vibrations is from one snapshot, so its difference from the gap at rest is noisy. A gap is at Γ. It passes over one filled level for every 20 anions, and up to as many empty ones that are spread over fewer than ten atoms. The optical permittivity is from r²SCAN in VASP.", "check_against_measurements": {"summary": "This method failed its check, against internal photoemission from one group on 12 channels and photoemission from seven groups on silicon. Between channels, a change in the insulator's conduction edge over the channel's valence edge was 0.68 eV off (root mean square), where 0.5 was allowed and predicting no change gives 0.70. A change of insulator was 0.69 eV off for electrons, against 0.64, and 0.87 for holes, against 0.92. Without silica, both were about twice as far off as predicting no change. Against internal photoemission, the conduction edges of insulators other than silica lay 0.5 eV too low on silicon, on average, and 0.5 eV too high on germanium. Barriers for holes were 0.7 eV too high on average, and Al₂O₃'s and HfO₂'s on silicon 0.9 to 2.3 eV too high. Nine of the alloy channels weren't compared, SiGe among them. The channel's gap, which the barrier for electrons subtracts, is unchecked, as are the density, the permittivity and the bonds.", "properties": {}}, "caveats": ["By our own rule, a cell is partly crystallised if its cations' strongest Bragg peak is over half a perfect crystal's. Glassy ones have 0.15 to 0.4 of it, and some lie between.", "The hybrid's gaps of these glasses can miss those of real films by about 2 eV either way. Silica's is 9.9 eV against a measured 8.9 (Afanas'ev and Stesmans, 2000)."], "quench_ps": 15.0, "partly_crystallised": false, "density_g_cm3": 5.784, "optical_permittivity_zz": 4.017, "gap_ev": {"r2scan": 3.942, "hse06": 5.018, "dielectric_dependent_pbe0": 5.778, "dielectric_dependent_pbe0_with_vibrations": 5.539}, "cations": {"Sc": {"anions_around": 5.824, "median_bond_angstrom": 2.109}, "Ta": {"anions_around": 5.882, "median_bond_angstrom": 1.977}}, "largest_force_left_ev_angstrom": 0.028, "structure_from_learned_potential": {"lattice_angstrom": [[11.237, 0.0, 0.0], [0.0, 11.237, 0.0], [0.0, 0.0, 11.237]], "sites_fractional": [["O", 0.0518, 0.3408, 0.6569], ["O", 0.1501, 0.8208, 0.9005], ["O", 0.1046, 0.3876, 0.287], ["O", 0.5081, 0.8676, 0.3826], ["Ta", 0.134, 0.1677, 0.9467], ["Ta", 0.7427, 0.7434, 0.1851], ["O", 0.7865, 0.3096, 0.6738], ["Ta", 0.6614, 0.0474, 0.0218], ["O", 0.5604, 0.7081, 0.8153], ["O", 0.0399, 0.7137, 0.5088], ["Sc", 0.2487, 0.886, 0.0377], ["O", 0.253, 0.2828, 0.8834], ["Ta", 0.9466, 0.0627, 0.431], ["O", 0.8644, 0.1003, 0.5805], ["O", 0.1734, 0.8758, 0.3917], ["Sc", 0.387, 0.3041, 0.6553], ["Sc", 0.0498, 0.7941, 0.2928], ["Ta", 0.2335, 0.0849, 0.6132], ["O", 0.6482, 0.4854, 0.7084], ["Sc", 0.5649, 0.6979, 0.3984], ["O", 0.6768, 0.6728, 0.0224], ["Ta", 0.6655, 0.503, 0.0788], ["O", 0.334, 0.9972, 0.5057], ["Sc", 0.5168, 0.4141, 0.3745], ["O", 0.0899, 0.0608, 0.5121], ["O", 0.5078, 0.6609, 0.5756], ["O", 0.442, 0.4166, 0.5303], ["O", 0.7335, 0.7493, 0.3539], ["O", 0.7045, 0.4118, 0.9457], ["O", 0.4134, 0.2408, 0.0569], ["O", 0.9812, 0.2362, 0.4087], ["O", 0.8955, 0.8116, 0.1725], ["O", 0.1278, 0.6361, 0.2723], ["Sc", 0.076, 0.3675, 0.4829], ["O", 0.6611, 0.8863, 0.1101], ["O", 0.1215, 0.218, 0.0997], ["O", 0.4962, 0.5247, 0.0481], ["O", 0.4974, 0.9875, 0.9702], ["O", 0.4037, 0.5647, 0.3249], ["O", 0.6305, 0.1763, 0.8982], ["Ta", 0.4227, 0.1973, 0.2211], ["Ta", 0.7048, 0.2347, 0.2787], ["Sc", 0.6991, 0.1705, 0.5525], ["Sc", 0.3619, 0.4094, 0.9862], ["O", 0.7985, 0.6126, 0.6089], ["O", 0.8769, 0.0631, 0.8035], ["O", 0.0238, 0.2905, 0.8755], ["Ta", 0.3516, 0.9041, 0.3622], ["O", 0.7865, 0.5743, 0.1778], ["Sc", 0.418, 0.1342, 0.899], ["Ta", 0.6331, 0.6592, 0.6803], ["O", 0.9148, 0.4538, 0.4849], ["O", 0.6989, 0.9175, 0.8819], ["O", 0.3895, 0.7477, 0.0078], ["O", 0.5686, 0.255, 0.6594], ["O", 0.834, 0.2861, 0.1945], ["O", 0.6186, 0.3923, 0.2087], ["O", 0.6037, 0.1411, 0.1601], ["Ta", 0.1365, 0.4096, 0.7935], ["Sc", 0.003, 0.2504, 0.231], ["O", 0.2076, 0.4994, 0.4616], ["O", 0.9238, 0.8938, 0.4163], ["O", 0.3253, 0.742, 0.4657], ["Sc", 0.9624, 0.972, 0.1121], ["O", 0.3516, 0.0492, 0.2558], ["O", 0.4733, 0.3556, 0.8394], ["O", 0.3599, 0.1266, 0.7249], ["O", 0.2888, 0.5289, 0.1292], ["Sc", 0.1901, 0.6629, 0.8354], ["Ta", 0.1826, 0.7869, 0.5477], ["O", 0.1113, 0.1091, 0.7506], ["O", 0.9176, 0.8628, 0.6925], ["O", 0.6507, 0.0378, 0.6557], ["O", 0.0573, 0.5536, 0.7918], ["O", 0.2427, 0.5103, 0.907], ["O", 0.2451, 0.6785, 0.6683], ["Ta", 0.7667, 0.4528, 0.5467], ["O", 0.1748, 0.9082, 0.6645], ["O", 0.7619, 0.1083, 0.374], ["Sc", 0.0469, 0.9419, 0.7958], ["O", 0.2705, 0.4379, 0.6888], ["Ta", 0.2209, 0.504, 0.292], ["O", 0.5625, 0.6811, 0.2142], ["O", 0.2463, 0.2367, 0.5487], ["O", 0.6495, 0.5319, 0.4435], ["O", 0.1174, 0.8824, 0.1509], ["O", 0.3349, 0.7953, 0.2181], ["Ta", 0.7674, 0.9555, 0.7344], ["Sc", 0.3435, 0.5634, 0.5603], ["Ta", 0.4064, 0.6536, 0.1519], ["Sc", 0.9443, 0.2087, 0.7203], ["O", 0.9824, 0.0693, 0.2578], ["Sc", 0.5648, 0.8065, 0.9611], ["O", 0.0388, 0.0257, 0.9602], ["O", 0.7066, 0.8101, 0.6366], ["O", 0.3457, 0.3325, 0.2742], ["O", 0.7067, 0.3213, 0.4364], ["O", 0.5302, 0.2228, 0.3522], ["Sc", 0.8694, 0.7693, 0.5405], ["O", 0.818, 0.0662, 0.0566], ["Ta", 0.6331, 0.3271, 0.7987], ["O", 0.2687, 0.0543, 0.9627]]}, "structure_after_r2scan": {"lattice_angstrom": [[11.405, -0.089, -0.302], [-0.089, 11.067, 0.131], [-0.302, 0.131, 11.221]], "sites_fractional": [["O", 0.0434, 0.3148, 0.6691], ["O", 0.1539, 0.8034, 0.8918], ["O", 0.1242, 0.3727, 0.2005], ["O", 0.4979, 0.8829, 0.3957], ["Ta", 0.1251, 0.1406, 0.9463], ["Ta", 0.7504, 0.7532, 0.1898], ["O", 0.7865, 0.3507, 0.7148], ["Ta", 0.6779, 0.0608, 0.0255], ["O", 0.6268, 0.7681, 0.7877], ["O", 0.0298, 0.7314, 0.4661], ["Sc", 0.2507, 0.8665, 0.0309], ["O", 0.242, 0.2794, 0.9088], ["Ta", 0.9286, 0.0896, 0.4459], ["O", 0.8444, 0.1842, 0.5663], ["O", 0.1627, 0.8844, 0.3651], ["Sc", 0.3877, 0.297, 0.6522], ["Sc", 0.0599, 0.7681, 0.2679], ["Ta", 0.2216, 0.0688, 0.6262], ["O", 0.602, 0.5023, 0.7549], ["Sc", 0.5935, 0.7343, 0.4226], ["O", 0.6777, 0.6844, 0.0285], ["Ta", 0.6722, 0.511, 0.0849], ["O", 0.2992, 0.9578, 0.5236], ["Sc", 0.5293, 0.4281, 0.3915], ["O", 0.0703, 0.0818, 0.5405], ["O", 0.4917, 0.6686, 0.578], ["O", 0.4359, 0.4201, 0.5305], ["O", 0.7586, 0.758, 0.3599], ["O", 0.7048, 0.418, 0.9589], ["O", 0.4155, 0.2444, 0.0664], ["O", 0.0054, 0.259, 0.3974], ["O", 0.9017, 0.8203, 0.1781], ["O", 0.1383, 0.62, 0.2405], ["Sc", 0.1113, 0.3447, 0.5122], ["O", 0.6684, 0.8958, 0.1148], ["O", 0.0906, 0.1483, 0.1067], ["O", 0.5062, 0.5333, 0.0492], ["O", 0.5102, 0.0031, 0.968], ["O", 0.4059, 0.5649, 0.3209], ["O", 0.6622, 0.1894, 0.9022], ["Ta", 0.4339, 0.1999, 0.2305], ["Ta", 0.7091, 0.2576, 0.2743], ["Sc", 0.6672, 0.1642, 0.5293], ["Sc", 0.3717, 0.413, 0.9798], ["O", 0.7981, 0.5982, 0.6448], ["O", 0.8724, 0.0336, 0.7572], ["O", 0.0214, 0.2732, 0.8849], ["Ta", 0.3416, 0.8985, 0.3531], ["O", 0.7949, 0.5829, 0.186], ["Sc", 0.4071, 0.1376, 0.9104], ["Ta", 0.6315, 0.6467, 0.6697], ["O", 0.9332, 0.4647, 0.5035], ["O", 0.7119, 0.9444, 0.8942], ["O", 0.4131, 0.7565, 0.0111], ["O", 0.5775, 0.2603, 0.6568], ["O", 0.8355, 0.3091, 0.1951], ["O", 0.6148, 0.4048, 0.2183], ["O", 0.6108, 0.1573, 0.1616], ["Ta", 0.1377, 0.3903, 0.7991], ["Sc", 0.0013, 0.2474, 0.2235], ["O", 0.208, 0.4748, 0.4315], ["O", 0.885, 0.9349, 0.494], ["O", 0.3078, 0.7384, 0.4436], ["Sc", 0.9809, 0.9869, 0.1219], ["O", 0.3515, 0.0567, 0.2666], ["O", 0.4656, 0.3254, 0.8416], ["O", 0.3534, 0.1199, 0.7331], ["O", 0.3068, 0.5306, 0.1132], ["Sc", 0.1819, 0.6542, 0.8077], ["Ta", 0.1735, 0.7991, 0.5264], ["O", 0.1203, 0.0893, 0.7682], ["O", 0.8884, 0.8151, 0.7142], ["O", 0.658, 0.0208, 0.6358], ["O", 0.054, 0.5319, 0.7989], ["O", 0.2665, 0.5111, 0.8743], ["O", 0.2241, 0.666, 0.6347], ["Ta", 0.7927, 0.4478, 0.5598], ["O", 0.1434, 0.8906, 0.6619], ["O", 0.7571, 0.1225, 0.3701], ["Sc", 0.0245, 0.921, 0.7896], ["O", 0.246, 0.4077, 0.6711], ["Ta", 0.2277, 0.4828, 0.2626], ["O", 0.5763, 0.6889, 0.2339], ["O", 0.2547, 0.2159, 0.5424], ["O", 0.6515, 0.5519, 0.4867], ["O", 0.1205, 0.8729, 0.1359], ["O", 0.3416, 0.7986, 0.2116], ["Ta", 0.7471, 0.9152, 0.73], ["Sc", 0.3365, 0.5715, 0.5298], ["Ta", 0.4252, 0.6542, 0.1569], ["Sc", 0.9156, 0.2101, 0.7338], ["O", 0.9672, 0.0645, 0.2839], ["Sc", 0.5762, 0.8232, 0.9546], ["O", 0.0191, 0.0029, 0.947], ["O", 0.6941, 0.7946, 0.5776], ["O", 0.3572, 0.3331, 0.2788], ["O", 0.7098, 0.345, 0.4356], ["O", 0.5426, 0.2214, 0.3687], ["Sc", 0.8646, 0.7614, 0.5329], ["O", 0.8306, 0.0831, 0.0733], ["Ta", 0.6332, 0.333, 0.8049], ["O", 0.2678, 0.0426, 0.9731]]}, "run_times": ["r²SCAN and HSE06 on the channel's crystal in our DFT code (8 atoms): 26 s on 16 vCPUs (Intel Xeon).", "melt, quench and vibrations of the glass with PET-MAD, 6 runs (102 atoms): 1,487 to 1,581 s each on 4 vCPUs (AMD EPYC).", "r²SCAN relaxation of the glass in our DFT code, 6 runs (102 atoms): 207 to 460 s each on 16 vCPUs (AMD EPYC).", "levels of the glass in our DFT code, once with HSE06 and twice with dielectric-dependent PBE0, 6 runs (102 atoms): 228 to 411 s each on 16 vCPUs (AMD EPYC).", "melt and quench of the insulator on the channel with PET-MAD, 10 runs (218 atoms): 449 to 1,263 s each on 16 vCPUs (AMD EPYC, Intel Xeon).", "r²SCAN relaxation of the stack in our DFT code, 10 runs (218 atoms): 136 to 573 s each on 16 vCPUs (AMD EPYC, Intel Xeon)."]}